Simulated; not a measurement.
{"formula": "BaCuSeF", "space_group": "P4/nmm", "property": "formation and cohesive energy", "units": {"formation energy": "eV per atom", "cohesive energy": "eV per atom"}, "notes": ["These energies are for 0 K, without zero-point motion, and without spin–orbit coupling unless their method names it.", "The starting structure is a calculated one from the Materials Project, with 8 atoms in the primitive cell.", "A method without structure_from relaxed the crystal itself. Its time sums all of its runs on this crystal, with any search of magnetic orders. A method with structure_from starts from that ground state, whose runs its time leaves out, and so does one with relaxed_again_from, which then relaxes the crystal by its own method. Runs on elements and free atoms, which many crystals share, are mostly left out too. Machines differ, so like runs' times can differ severalfold. K-points are counted before symmetry."], "calculated": {"the local density approximation": [{"method": "LDA", "program": "our DFT code", "notes": ["Its PAW files were made for PBE, and in tests two programs' LDA formation energies typically differed by 0.01 eV per atom, and by 0.02 in oxides."], "values": {"formation energy": -2.15}, "vCPU_hours": 0.047, "longest_run": "Our DFT code, LDA single point (8 atoms, 64 k-points, spin-polarised): 14 s on 4 vCPUs (AMD EPYC)"}], "GGAs": [{"method": "BLYP", "program": "our DFT code", "values": {"formation energy": -2.092}, "vCPU_hours": 0.053, "longest_run": "Our DFT code, BLYP single point (8 atoms, 64 k-points, spin-polarised): 15 s on 4 vCPUs (AMD EPYC)"}, {"method": "PBE", "program": "VASP 6.6.1", "values": {"formation energy": -2.033}}, {"method": "PBE", "program": "our DFT code", "values": {"formation energy": -2.031}, "vCPU_hours": 0.044, "longest_run": "Our DFT code, PBE relaxation (8 atoms, 64 k-points, 6 steps): 13 s on 4 vCPUs (AMD EPYC)"}, {"method": "PBEsol", "program": "our DFT code", "values": {"formation energy": -2.051}, "vCPU_hours": 0.069, "longest_run": "Our DFT code, PBEsol single point (8 atoms, 64 k-points, spin-polarised): 15 s on 4 vCPUs (AMD EPYC)"}, {"method": "PBEsol", "program": "VASP 6.6.1", "values": {"formation energy": -2.054}}, {"method": "revPBE", "program": "our DFT code", "values": {"formation energy": -1.957}, "vCPU_hours": 0.038, "longest_run": "Our DFT code, revPBE relaxation (8 atoms, 64 k-points, 6 steps): 10 s on 4 vCPUs (Intel Xeon)"}, {"method": "RPBE", "program": "our DFT code", "values": {"formation energy": -1.952}, "vCPU_hours": 0.053, "longest_run": "Our DFT code, RPBE single point (8 atoms, 64 k-points, spin-polarised): 16 s on 4 vCPUs (AMD EPYC)"}], "GGAs with dispersion forces": [{"method": "BEEF-vdW", "program": "VASP 6.6.1", "values": {"formation energy": -2.109}}, {"method": "optB86b-vdW", "program": "VASP 6.6.1", "values": {"formation energy": -2.128}}, {"method": "optB88-vdW", "program": "VASP 6.6.1", "values": {"formation energy": -2.173}}, {"method": "PBE+D3", "program": "our DFT code", "values": {"formation energy": -2.051}, "vCPU_hours": 0.041, "longest_run": "Our DFT code, PBE+D3 relaxation (8 atoms, 64 k-points, 5 steps): 11 s on 4 vCPUs (AMD EPYC)"}, {"method": "rev-vdW-DF2", "program": "VASP 6.6.1", "values": {"formation energy": -2.118}}, {"method": "revPBE+D3", "program": "our DFT code", "values": {"formation energy": -1.996}, "vCPU_hours": 0.04, "longest_run": "Our DFT code, revPBE+D3 relaxation (8 atoms, 64 k-points, 6 steps): 10 s on 4 vCPUs (Intel Xeon)"}, {"method": "rVV10", "program": "VASP 6.6.1", "values": {"formation energy": -2.099}}, {"method": "vdW-DF-cx", "program": "VASP 6.6.1", "values": {"formation energy": -2.098}}, {"method": "vdW-DF2", "program": "VASP 6.6.1", "values": {"formation energy": -2.192}}, {"method": "vdW-DF3-opt2", "program": "VASP 6.6.1", "values": {"formation energy": -2.13}}], "meta-GGAs": [{"method": "LAK", "program": "VASP 6.6.1", "values": {"formation energy": -2.273}}, {"method": "MS2", "program": "VASP 6.6.1", "values": {"formation energy": -2.051}}, {"method": "r²SCAN", "program": "our DFT code", "values": {"formation energy": -2.252, "cohesive energy": 4.59}, "vCPU_hours": 0.061, "longest_run": "Our DFT code, r²SCAN single point with band energies (8 atoms, 64 k-points, bands at 58 k-points): 15 s on 4 vCPUs (AMD EPYC)"}, {"method": "r²SCAN", "program": "VASP 6.6.1", "values": {"formation energy": -2.257, "cohesive energy": 4.58}}, {"method": "r²SCAN+D3", "program": "our DFT code", "values": {"formation energy": -2.263}, "vCPU_hours": 0.053, "longest_run": "Our DFT code, r²SCAN+D3 relaxation (8 atoms, 64 k-points, 6 steps): 13 s on 4 vCPUs (AMD EPYC)"}, {"method": "r²SCAN+D4", "program": "our DFT code", "values": {"formation energy": -2.255}, "vCPU_hours": 0.053, "longest_run": "Our DFT code, r²SCAN+D4 relaxation (8 atoms, 64 k-points, 6 steps): 14 s on 4 vCPUs (AMD EPYC)"}, {"method": "r²SCAN+rVV10", "program": "our DFT code", "values": {"formation energy": -2.278, "cohesive energy": 4.76}, "vCPU_hours": 0.056, "longest_run": "Our DFT code, r²SCAN+rVV10 single point (8 atoms, 64 k-points, spin-polarised): 12 s on 4 vCPUs (Intel Xeon Platinum 8259CL)"}, {"method": "r²SCAN-L", "program": "VASP 6.6.1", "notes": ["In our tests this functional took one or more elements, which it isn't run on, to energies that seem too low by over 0.1 eV per atom. A compound could do the same."], "values": {"formation energy": -2.157}}, {"method": "SCAN", "program": "VASP 6.6.1", "values": {"formation energy": -2.238}}], "hybrid functionals": [{"method": "B3LYP", "program": "our DFT code", "values": {"formation energy": -2.292}, "vCPU_hours": 0.39, "longest_run": "Our DFT code, B3LYP relaxation (8 atoms, 36 k-points, 6 steps): 56 s on 16 vCPUs (Intel Xeon)"}, {"method": "HSE06", "program": "our DFT code", "values": {"formation energy": -2.232}, "vCPU_hours": 0.28, "longest_run": "Our DFT code, HSE06 relaxation (8 atoms, 36 k-points, 6 steps): 33 s on 16 vCPUs (Intel Xeon)"}, {"method": "HSE06+D3", "program": "our DFT code", "values": {"formation energy": -2.289}, "vCPU_hours": 0.36, "longest_run": "Our DFT code, HSE06+D3 relaxation (8 atoms, 36 k-points, 5 steps): 32 s on 16 vCPUs (AMD EPYC)"}, {"method": "HSEsol", "program": "our DFT code", "values": {"formation energy": -2.26}, "vCPU_hours": 0.67, "longest_run": "Our DFT code, HSEsol relaxation (8 atoms, 36 k-points, 7 steps): 1.9 min on 16 vCPUs (Intel Xeon)"}, {"method": "PBE0", "program": "our DFT code", "values": {"formation energy": -2.255}, "vCPU_hours": 0.31, "longest_run": "Our DFT code, PBE0 relaxation (8 atoms, 36 k-points, 6 steps): 43 s on 16 vCPUs (AMD EPYC)"}, {"method": "r²SCAN0", "program": "our DFT code", "values": {"formation energy": -2.412}, "vCPU_hours": 0.24, "longest_run": "Our DFT code, r²SCAN0 relaxation (8 atoms, 36 k-points, 5 steps): 25 s on 16 vCPUs (AMD EPYC)"}, {"method": "r²SCANh", "program": "our DFT code", "values": {"formation energy": -2.319}, "vCPU_hours": 0.2, "longest_run": "Our DFT code, r²SCANh relaxation (8 atoms, 36 k-points, 3 steps): 23 s on 16 vCPUs (AMD EPYC)"}]}, "without_a_value": [{"methods": ["AM05 in VASP"], "why": "It ran, and gave no value of this that we count. Its report says: Elemental F couldn't be calculated in AM05, so there is no formation energy."}, {"methods": ["r²SCAN in ABINIT"]}, {"methods": ["revTPSS in VASP"], "why": "It gave no result. The electrons did not reach self-consistency."}, {"methods": ["OFR2 in VASP"], "why": "Our set-up doesn't run it."}]}